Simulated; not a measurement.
{"material": "amorphous Al₀.₆Si₀.₄O₁.₇ on Si", "family": "amorphous insulators on silicon, germanium and other cubic channels", "design": {"channel": "Si", "host": "Al", "guest": "Si", "share": 0.4, "nitrogen": 0}, "what": "one cell of amorphous Al₀.₆Si₀.₄O₁.₇", "formula": "Al26O73Si17", "method": "Quenched from the melt with the learned potential PET-MAD, which also gave the vibrations, and relaxed with its cell in r²SCAN (our DFT code). The gap with vibrations is from one snapshot, so its difference from the gap at rest is noisy. A gap is at Γ. It passes over one filled level for every 20 anions, and up to as many empty ones that are spread over fewer than ten atoms. The optical permittivity is from r²SCAN in VASP.", "check_against_measurements": {"summary": "This method failed its check, against internal photoemission from one group on 12 channels and photoemission from seven groups on silicon. Between channels, a change in the insulator's conduction edge over the channel's valence edge was 0.68 eV off (root mean square), where 0.5 was allowed and predicting no change gives 0.70. A change of insulator was 0.69 eV off for electrons, against 0.64, and 0.87 for holes, against 0.92. Without silica, both were about twice as far off as predicting no change. Against internal photoemission, the conduction edges of insulators other than silica lay 0.5 eV too low on silicon, on average, and 0.5 eV too high on germanium. Barriers for holes were 0.7 eV too high on average, and Al₂O₃'s and HfO₂'s on silicon 0.9 to 2.3 eV too high. Nine of the alloy channels weren't compared, SiGe among them. The channel's gap, which the barrier for electrons subtracts, is unchecked, as are the density, the permittivity and the bonds.", "properties": {}}, "caveats": ["By our own rule, a cell is partly crystallised if its cations' strongest Bragg peak is over half a perfect crystal's. Glassy ones have 0.15 to 0.4 of it, and some lie between.", "The hybrid's gaps of these glasses can miss those of real films by about 2 eV either way. Silica's is 9.9 eV against a measured 8.9 (Afanas'ev and Stesmans, 2000)."], "quench_ps": 13.8, "partly_crystallised": false, "density_g_cm3": 2.478, "optical_permittivity_zz": 2.345, "gap_ev": {"r2scan": 5.022, "hse06": 6.112, "dielectric_dependent_pbe0": 8.668, "dielectric_dependent_pbe0_with_vibrations": 8.365}, "cations": {"Al": {"anions_around": 4.192, "median_bond_angstrom": 1.789}, "Si": {"anions_around": 4.0, "median_bond_angstrom": 1.618}}, "largest_force_left_ev_angstrom": 0.043, "structure_from_learned_potential": {"lattice_angstrom": [[11.64, 0.0, 0.0], [0.0, 11.64, 0.0], [0.0, 0.0, 11.64]], "sites_fractional": [["O", 0.2405, 0.813, 0.4198], ["O", 0.2096, 0.2966, 0.8443], ["O", 0.5197, 0.3534, 0.0443], ["O", 0.856, 0.1144, 0.0367], ["O", 0.6528, 0.9927, 0.0036], ["O", 0.8634, 0.0256, 0.2546], ["O", 0.9259, 0.8368, 0.4039], ["Si", 0.0253, 0.5041, 0.2946], ["O", 0.6821, 0.1396, 0.1733], ["O", 0.5658, 0.567, 0.4832], ["O", 0.6725, 0.7188, 0.9016], ["O", 0.0557, 0.8838, 0.2037], ["O", 0.6911, 0.3611, 0.8346], ["O", 0.2688, 0.4515, 0.6522], ["Al", 0.0509, 0.2963, 0.5635], ["O", 0.2354, 0.3743, 0.0957], ["Si", 0.1599, 0.5241, 0.607], ["Al", 0.1965, 0.413, 0.9619], ["O", 0.1494, 0.4565, 0.3145], ["O", 0.3179, 0.027, 0.5216], ["O", 0.9914, 0.243, 0.4242], ["Si", 0.2714, 0.1301, 0.5954], ["Si", 0.4993, 0.2532, 0.668], ["Al", 0.4017, 0.5989, 0.9344], ["Si", 0.3667, 0.9676, 0.1531], ["O", 0.7798, 0.6148, 0.1688], ["Al", 0.2429, 0.365, 0.2423], ["O", 0.0789, 0.4955, 0.9221], ["O", 0.4248, 0.8296, 0.1747], ["Al", 0.902, 0.6976, 0.4407], ["Al", 0.9553, 0.6181, 0.7159], ["Al", 0.3178, 0.3855, 0.7731], ["O", 0.8841, 0.2479, 0.2178], ["O", 0.7568, 0.4462, 0.5845], ["Si", 0.1161, 0.1694, 0.3828], ["O", 0.3139, 0.4843, 0.8901], ["Al", 0.3258, 0.9343, 0.4078], ["O", 0.0794, 0.0399, 0.3774], ["O", 0.5725, 0.1475, 0.7157], ["O", 0.5817, 0.4988, 0.26], ["Si", 0.7063, 0.1067, 0.6848], ["O", 0.9595, 0.3132, 0.9527], ["Al", 0.7823, 0.0207, 0.9373], ["O", 0.7577, 0.2858, 0.398], ["O", 0.0079, 0.6421, 0.3303], ["Al", 0.9755, 0.7906, 0.956], ["O", 0.47, 0.8669, 0.3964], ["O", 0.9902, 0.5048, 0.1595], ["O", 0.5315, 0.8803, 0.6922], ["Si", 0.5331, 0.8406, 0.2737], ["Al", 0.3349, 0.697, 0.1316], ["Al", 0.4799, 0.4456, 0.1516], ["Al", 0.7894, 0.7873, 0.8429], ["O", 0.673, 0.5841, 0.719], ["O", 0.0642, 0.4403, 0.5518], ["O", 0.2026, 0.6054, 0.5023], ["O", 0.7697, 0.069, 0.8005], ["Si", 0.5967, 0.6344, 0.8258], ["O", 0.1031, 0.8661, 0.9666], ["O", 0.4207, 0.5779, 0.0948], ["Al", 0.7153, 0.5977, 0.5516], ["Al", 0.2511, 0.8473, 0.9239], ["O", 0.7739, 0.6197, 0.4062], ["O", 0.368, 0.2238, 0.6289], ["O", 0.6451, 0.7622, 0.5411], ["O", 0.8558, 0.8851, 0.9416], ["Al", 0.7563, 0.446, 0.7363], ["Al", 0.4748, 0.507, 0.3719], ["O", 0.3911, 0.7327, 0.5714], ["O", 0.8774, 0.65, 0.5883], ["O", 0.1962, 0.2308, 0.2941], ["O", 0.8593, 0.5207, 0.9823], ["O", 0.6168, 0.9347, 0.2239], ["Si", 0.2949, 0.6979, 0.4686], ["O", 0.2716, 0.9484, 0.0531], ["Al", 0.5182, 0.7172, 0.4673], ["O", 0.467, 0.0533, 0.1144], ["Si", 0.6556, 0.8727, 0.6326], ["O", 0.3183, 0.7241, 0.9814], ["O", 0.9194, 0.4348, 0.352], ["Si", 0.8219, 0.1284, 0.1765], ["O", 0.5929, 0.7223, 0.3052], ["O", 0.3115, 0.9978, 0.2728], ["O", 0.5584, 0.3172, 0.5618], ["Si", 0.1239, 0.1911, 0.7877], ["O", 0.2049, 0.6936, 0.193], ["Si", 0.8919, 0.5833, 0.0999], ["O", 0.3917, 0.6401, 0.3804], ["O", 0.9022, 0.4783, 0.7769], ["Al", 0.1169, 0.9675, 0.0904], ["O", 0.4639, 0.6813, 0.8012], ["Al", 0.5635, 0.3787, 0.9057], ["O", 0.6904, 0.0015, 0.5906], ["O", 0.3887, 0.4128, 0.2796], ["O", 0.0725, 0.1048, 0.1071], ["O", 0.1008, 0.6079, 0.6989], ["O", 0.2065, 0.1045, 0.7141], ["Al", 0.6893, 0.6046, 0.2832], ["Al", 0.9727, 0.9487, 0.3213], ["Si", 0.881, 0.3027, 0.3459], ["Al", 0.7063, 0.3128, 0.534], ["O", 0.7698, 0.213, 0.624], ["Al", 0.9958, 0.1763, 0.0013], ["O", 0.0358, 0.2526, 0.7013], ["O", 0.464, 0.3369, 0.7822], ["Si", 0.9523, 0.4432, 0.9102], ["O", 0.7604, 0.8341, 0.7111], ["O", 0.2978, 0.8591, 0.7873], ["O", 0.5453, 0.5319, 0.9072], ["Si", 0.6058, 0.0342, 0.1238], ["Al", 0.0666, 0.7331, 0.2133], ["O", 0.9691, 0.7052, 0.0841], ["O", 0.1718, 0.2011, 0.5152], ["Al", 0.4105, 0.7996, 0.714], ["O", 0.0626, 0.1162, 0.8825], ["O", 0.9256, 0.7117, 0.8351]]}, "structure_after_r2scan": {"lattice_angstrom": [[11.609, 0.027, -0.128], [0.027, 11.73, -0.095], [-0.128, -0.095, 11.549]], "sites_fractional": [["O", 0.2401, 0.8151, 0.4212], ["O", 0.2125, 0.2969, 0.8425], ["O", 0.5223, 0.3554, 0.0432], ["O", 0.8533, 0.1143, 0.0342], ["O", 0.6523, 0.9872, 0.0054], ["O", 0.8653, 0.0261, 0.252], ["O", 0.9283, 0.8355, 0.3998], ["Si", 0.0244, 0.5034, 0.2954], ["O", 0.681, 0.1373, 0.1747], ["O", 0.5659, 0.5685, 0.485], ["O", 0.6731, 0.7222, 0.9023], ["O", 0.057, 0.8832, 0.2039], ["O", 0.6937, 0.3645, 0.8335], ["O", 0.2708, 0.453, 0.6505], ["Al", 0.0542, 0.3004, 0.5611], ["O", 0.2409, 0.3724, 0.0955], ["Si", 0.1615, 0.5269, 0.6074], ["Al", 0.2007, 0.4119, 0.9611], ["O", 0.1491, 0.4548, 0.3149], ["O", 0.3221, 0.0307, 0.5219], ["O", 0.9925, 0.2451, 0.4214], ["Si", 0.2725, 0.1332, 0.5947], ["Si", 0.5, 0.2567, 0.6678], ["Al", 0.4017, 0.5987, 0.9345], ["Si", 0.3666, 0.9664, 0.1536], ["O", 0.777, 0.6149, 0.1657], ["Al", 0.2432, 0.3637, 0.2432], ["O", 0.0796, 0.4915, 0.9252], ["O", 0.4235, 0.8293, 0.1745], ["Al", 0.9016, 0.6989, 0.4412], ["Al", 0.9572, 0.6153, 0.7176], ["Al", 0.3194, 0.3839, 0.7709], ["O", 0.8826, 0.248, 0.2154], ["O", 0.7552, 0.4456, 0.5838], ["Si", 0.1159, 0.1707, 0.3799], ["O", 0.315, 0.4834, 0.8894], ["Al", 0.3261, 0.9345, 0.4089], ["O", 0.0806, 0.0417, 0.3769], ["O", 0.5702, 0.1491, 0.7147], ["O", 0.5806, 0.4992, 0.2604], ["Si", 0.7028, 0.1059, 0.6838], ["O", 0.956, 0.3121, 0.953], ["Al", 0.7793, 0.0163, 0.9373], ["O", 0.7585, 0.2865, 0.3972], ["O", 0.0083, 0.6407, 0.3326], ["Al", 0.9744, 0.7883, 0.9597], ["O", 0.4703, 0.8661, 0.3983], ["O", 0.9876, 0.5033, 0.1592], ["O", 0.5354, 0.8767, 0.7], ["Si", 0.5331, 0.8401, 0.2752], ["Al", 0.3324, 0.6954, 0.1325], ["Al", 0.4768, 0.4444, 0.1516], ["Al", 0.7902, 0.785, 0.8418], ["O", 0.6742, 0.5858, 0.7207], ["O", 0.0649, 0.4434, 0.55], ["O", 0.2024, 0.6099, 0.5051], ["O", 0.7659, 0.0676, 0.8012], ["Si", 0.5966, 0.6353, 0.8276], ["O", 0.1018, 0.8629, 0.9667], ["O", 0.4186, 0.5769, 0.096], ["Al", 0.7164, 0.5972, 0.5499], ["Al", 0.2492, 0.845, 0.9239], ["O", 0.7734, 0.6213, 0.4047], ["O", 0.3656, 0.2302, 0.6317], ["O", 0.6455, 0.7625, 0.5414], ["O", 0.8561, 0.8836, 0.943], ["Al", 0.7561, 0.449, 0.7364], ["Al", 0.4751, 0.5083, 0.3723], ["O", 0.3928, 0.7351, 0.5725], ["O", 0.8786, 0.6496, 0.5886], ["O", 0.1952, 0.2307, 0.2918], ["O", 0.8584, 0.52, 0.9793], ["O", 0.6172, 0.9327, 0.2271], ["Si", 0.2943, 0.7, 0.4693], ["O", 0.2702, 0.9472, 0.0522], ["Al", 0.5175, 0.7174, 0.4675], ["O", 0.4666, 0.0502, 0.1157], ["Si", 0.6558, 0.872, 0.6345], ["O", 0.3159, 0.722, 0.9813], ["O", 0.9183, 0.4355, 0.3508], ["Si", 0.8215, 0.128, 0.1746], ["O", 0.5901, 0.7208, 0.3044], ["O", 0.3115, 0.9971, 0.2736], ["O", 0.5575, 0.3161, 0.5599], ["Si", 0.1248, 0.1928, 0.7853], ["O", 0.2035, 0.693, 0.1943], ["Si", 0.89, 0.5832, 0.0992], ["O", 0.3901, 0.6407, 0.3807], ["O", 0.9043, 0.4771, 0.775], ["Al", 0.1164, 0.9658, 0.0911], ["O", 0.4627, 0.6803, 0.8025], ["Al", 0.568, 0.3825, 0.9065], ["O", 0.6837, 0.9997, 0.5898], ["O", 0.3891, 0.4123, 0.2815], ["O", 0.0705, 0.102, 0.104], ["O", 0.1034, 0.6083, 0.7027], ["O", 0.2074, 0.106, 0.7117], ["Al", 0.6876, 0.6051, 0.2797], ["Al", 0.9738, 0.9486, 0.3205], ["Si", 0.8803, 0.3045, 0.344], ["Al", 0.7059, 0.3111, 0.5334], ["O", 0.7665, 0.2092, 0.6227], ["Al", 0.993, 0.1748, 0.9981], ["O", 0.0371, 0.2556, 0.6977], ["O", 0.4679, 0.3415, 0.7819], ["Si", 0.9524, 0.4407, 0.9103], ["O", 0.7654, 0.8371, 0.7107], ["O", 0.2982, 0.8586, 0.7887], ["O", 0.5482, 0.5348, 0.9098], ["Si", 0.6059, 0.03, 0.1261], ["Al", 0.0661, 0.7336, 0.2181], ["O", 0.967, 0.7039, 0.0872], ["O", 0.1739, 0.2044, 0.5133], ["Al", 0.4119, 0.7999, 0.7174], ["O", 0.0626, 0.1197, 0.8782], ["O", 0.925, 0.708, 0.8374]]}, "run_times": ["r²SCAN and HSE06 on the channel's crystal in our DFT code (8 atoms): 26 s on 16 vCPUs (Intel Xeon).", "melt, quench and vibrations of the glass with PET-MAD, 6 runs (116 atoms): 2,317 to 2,415 s each on 4 vCPUs (AMD EPYC).", "r²SCAN relaxation of the glass in our DFT code, 6 runs (116 atoms): 118 to 211 s each on 16 vCPUs (AMD EPYC, Intel Xeon).", "levels of the glass in our DFT code, once with HSE06 and twice with dielectric-dependent PBE0, 6 runs (116 atoms): 167 to 314 s each on 16 vCPUs (AMD EPYC, Intel Xeon).", "melt and quench of the insulator on the channel with PET-MAD, 10 runs (239 atoms): 591 to 939 s each on 16 vCPUs (Intel Xeon).", "r²SCAN relaxation of the stack in our DFT code, 10 runs (239 atoms): 81 to 166 s each on 16 vCPUs (AMD EPYC)."]}